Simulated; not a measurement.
{"formula": "Nb2Co3Ru3", "space_group": "Pmmm", "property": "magnetic ground state among collinear orders", "method": {"name": "r²SCAN", "program": "dft", "known_error": "On metals of V to Ni other than oxides and halides in our tests, it told rightly whether a magnet has a net moment or is an antiferromagnet in 82 of 96, made strong magnets' net moments 14% too large on average, and gave moments to 13 of 22 that have no magnetic order. Its competing phases and elements may have used any of our builds. Put on one zero, their energies agreed within 0.13 meV per atom in nine of ten, but about one magnetic run in fifty ended in another state."}, "notes": ["The moments are spins alone, and a site's is that within a sphere whose radius is about 0.4 of its atom's shortest bond.", "A label such as Co1 counts that element's sites, in the structure's order.", "r²SCAN puts the magnetic metals Cr, Fe and Co too low in energy beside many of their compounds, so one that has been made can seem unstable, most of all where that element is among its competing phases.", "Plain r²SCAN's moments in the antiferromagnetic metals that we tested were about right where the measured ones are large, but 1 to 2 μB too high where those are about 2 μB or less. Plain r²SCAN also gives moments, small or large, to many metals that have no magnetic order."], "caution": "Some of these results are doubtful; see the notes after them.", "values": {"magnetic_order": "antiferromagnetic", "kind_of_order_is_decided_in_this_method": true, "net_moment_μB_per_formula_unit": 0.0, "site_moments_μB": {"Co1": [1.51, -1.51], "Co2": [1.45, -1.45], "Ru1": [0.3, -0.3]}, "list_of_orders": [{"order": "the ground state's order (spins opposed in all of the Co1–Co2 pairs at 2.67 Å, all of the Co1–Co1 pairs at 3.74 Å and none of the Co2–Co2 pairs at 3.84 Å)", "energy_meV_per_magnetic_atom": -75}, {"order": "spins opposed in all of the Co1–Co2 pairs at 2.67 Å, none of the Co1–Co1 pairs at 3.74 Å and none of the Co2–Co2 pairs at 3.84 Å", "energy_meV_per_magnetic_atom": -52}, {"order": "spins opposed in half of the Co1–Co2 pairs at 2.67 Å, all of the Co1–Co1 pairs at 3.74 Å and all of the Co2–Co2 pairs at 3.84 Å", "energy_meV_per_magnetic_atom": -6.6}, {"order": "parallel spins", "energy_meV_per_magnetic_atom": 0}]}, "structure": {"cell": {"a": 3.739, "b": 3.842, "c": 7.522}, "sites": [["Nb", "2q", 0, 0, 0.2497], ["Co", "1b", 0.5, 0, 0], ["Co", "2t", 0.5, 0.5, 0.2456], ["Ru", "1d", 0.5, 0, 0.5], ["Ru", "1e", 0, 0.5, 0], ["Ru", "1g", 0, 0.5, 0.5]], "relaxed_in": "r²SCAN", "starting_structure": "a calculated one from the Alexandria database"}, "ground_state": {"method": "r²SCAN", "program": "dft", "energy_above_hull_meV_per_atom": 89}, "notes_on_the_results": {"notes": ["By their coarse meshes of k-points, the list's energies can be several meV off.", "Spins are opposed in all of the Co1–Co2 pairs at 2.67 Å and in none of the Co2–Co2 pairs at 3.69 Å. The spins form alternating (120) layers, 1.7 Å apart.", "This is the lowest state found from 25 collinear starts. The list's distances and energies, per Co, are from rougher runs with fewer k-points, on one structure close to the final one. With the two compared states relaxed and with the full k-points, this state lies 44 meV per Co below parallel spins. The list leaves out further states, from +6.1 up."]}}